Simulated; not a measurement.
{"formula": "Ca2BiNbO6", "space_group": "Cmc2_1", "property": "relaxed structure and formation energy", "method": {"name": "r²SCAN", "program": "dft", "known_error": "On oxides and halides in our tests, it missed measured formation enthalpies by 0.07 eV per atom and volumes by 1% on average. Its competing phases and elements may have used any of our builds. Put on one zero, their energies agreed within 0.13 meV per atom in nine of ten, but about one magnetic run in fifty ended in another state."}, "notes": ["A learned potential took the relaxation's first steps, and DFT finished it. No distortion of lower symmetry was looked for, except any that an order of spins or orbitals brings, so the crystal may be unstable against one.", "The values with spin–orbit coupling rest on a further run, with no atom moved. All the others leave it out. In our tests on four compounds of Pb, formation energies lay 0.12 eV per atom below measured enthalpies on average without the coupling, and 0.03 below with it.", "The hull is built from a list of measured and predicted phases of these elements, in the same method. Most of those were relaxed by a learned potential and then loosely by DFT, which in a few left the potential's cell as it was.", "In our tests the cohesive energies of 22 transition metals missed by 0.4 eV per atom on average, and a compound carries its elements' errors in proportion.", "Without spin–orbit coupling, which lowers free atoms of Tl, Pb, Bi and Po, the cohesive energy is too high.", "A label such as O1 counts that element's sites, in the structure's order.", "The formation energy is relative to fcc Ca, rhombohedral Bi, bcc Nb and O₂ molecules.", "Our list of phases has no other structure of this formula, so none was compared.", "With spin–orbit coupling a gap in r²SCAN is usually too narrow, so it needn't be nearer the real one than the gap without."], "values": {"formation_energy_eV_per_atom": -2.714, "energy_above_hull_meV_per_atom": 40, "cohesive_energy_eV_per_atom": 5.71, "band_gap_eV": 3.64, "gap_is_direct": false, "least_direct_gap_eV": 3.67, "density_g_per_cm3": 5.15, "volume_Å3_per_atom": 15.4, "magnetic_order": "none", "formation_energy_with_spin_orbit_eV_per_atom": -2.67, "band_gap_with_spin_orbit_eV": 3.24, "least_direct_gap_with_spin_orbit_eV": 3.27, "dimensions_of_bonding": 3, "is_polar": true, "nearest_neighbours_Å": {"Nb–O": 1.84, "Bi–O": 2.22, "Ca–O": 2.32}, "neighbours": {"Ca": "7 O at 2.32 to 2.79 Å", "Bi": "7 O (4 at 2.22 to 2.24 and 3 at 3.01 to 3.04 Å)", "Nb": "4 O (2 at 1.84, 1 at 1.85 and 1 at 1.86 Å) [NbO₄ tetrahedron, angles 102 to 117°]", "O1": "1 Nb at 1.85 Å and 4 Ca (2 at 2.58 and 2 at 2.79 Å)", "O2": "1 Nb at 1.86 Å and 2 Ca at 2.34 Å", "O3": "2 Bi at 2.22 and 2.24 Å and 2 Ca at 2.32 and 2.35 Å", "O4": "1 Nb at 1.84 Å, 2 Ca at 2.34 and 2.61 Å and 1 Bi at 3.01 Å"}, "shortest_distances_of_other_pairs_Å": {"Ca–Nb": 3.3, "Bi–Bi": 3.53, "Ca–Ca": 3.55, "Ca–Bi": 3.58, "Bi–Nb": 3.72}, "lowest_mixture_of_other_formulas": [{"formula": "Ca4Nb2O9", "space_group": "P2_1/c", "share_of_atoms": 0.75, "formation_energy_eV_per_atom": -3.243, "structure_is_from": "the Materials Project"}, {"formula": "Bi2O3", "space_group": "P2_1/c", "share_of_atoms": 0.25, "formation_energy_eV_per_atom": -1.284, "structure_is_from": "the Materials Project"}], "energy_above_that_mixture_meV_per_atom": 40}, "structure": {"cell": {"a": 8.998, "b": 12.129, "c": 5.645}, "sites": [["Ca", "8b", 0.197, 0.1044, 0], ["Bi", "4a", 0, 0.4127, 0.0168], ["Nb", "4a", 0, 0.186, 0.4606], ["O", "4a", 0, 0.0499, 0.3107], ["O", "4a", 0, 0.1849, 0.7907], ["O", "8b", 0.1518, 0.4943, 0.7553], ["O", "8b", 0.1643, 0.2528, 0.3299]], "relaxed_in": "r²SCAN", "before_relaxation": {"source": "a calculated one from the Open Quantum Materials Database", "space_group": "Cmc2_1", "cell": {"a": 8.922, "b": 11.847, "c": 5.628}, "sites": [["Ca", "8b", 0.1961, 0.1031, 0], ["Bi", "4a", 0, 0.4084, 0.0174], ["Nb", "4a", 0, 0.1854, 0.464], ["O", "4a", 0, 0.0416, 0.3232], ["O", "4a", 0, 0.1949, 0.7984], ["O", "8b", 0.1548, 0.4926, 0.7576], ["O", "8b", 0.1663, 0.2521, 0.3215]]}}, "notes_on_the_results": {"notes": ["Through its 7 O, Ca shares a face with 1 Ca, edges with 2 Ca, 3 Bi and 1 Nb, and corners with 4 Ca, 1 Bi and 3 Nb. Through its 7 O, Bi shares edges with 6 Ca, 2 Bi and 1 Nb, and corners with 2 Ca and 1 Nb. Through its 4 O, Nb shares edges with 2 Ca and 1 Bi, and corners with 6 Ca and 1 Bi.", "No moments survive from a start with parallel spins.", "The band gap is indirect, from the zone-boundary point k = (0, 1, 0) to a point near k = (0.57, 0.1, 0). The least direct gap lies at the zone-boundary point k = (0.5, 0.5, 0). Here k is in the reciprocal axes of the conventional cell.", "Without spin–orbit coupling, a wide gap in r²SCAN of an oxide of Bi is typically within about 10% of the measured edge of absorption."]}, "run_times": {"relaxation_and_ground_state": ["The learned potential PET-MAD, first guess at the structure, which DFT may not use (20 atoms): 15 s on 4 vCPUs (AMD EPYC).", "r²SCAN single point, 3 runs (20 atoms): from 12 s (24 k-points) to 30 s (120 k-points) on 4 vCPUs (AMD EPYC), summing to 72 s.", "r²SCAN relaxation (20 atoms, 36 k-points, 6 steps): 12 s on 16 vCPUs (AMD EPYC).", "r²SCAN single point with band energies (20 atoms, 36 k-points, bands at 57 k-points): 18 s on 16 vCPUs (AMD EPYC).", "r²SCAN single point with band energies, 2 runs (20 atoms, 36 k-points): 21 s (bands at 13 k-points) and 31 s (bands at 25 k-points) on 4 vCPUs (AMD EPYC).", "r²SCAN+SOC single point with band energies, 2 runs (20 atoms, 24 k-points): 22 s (with a search for the band edges over many further k-points) and 24 s (bands at 13 k-points) on 16 vCPUs (AMD EPYC).", "Together these used 30 vCPU-minutes."]}}